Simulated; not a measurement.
{"formula": "Ni8Sn2Ge", "space_group": "Immm", "property": "relaxed structure and formation energy", "method": {"name": "r²SCAN", "program": "dft", "known_error": "On alloys and other crystals with few anions or none in our tests, it missed measured formation enthalpies by 0.05 eV per atom and volumes by 1.5% on average. Its competing phases and elements may have used any of our builds. Put on one zero, their energies agreed within 0.13 meV per atom in nine of ten, but about one magnetic run in fifty ended in another state."}, "notes": ["A learned potential took the relaxation's first steps, and DFT finished it. No distortion of lower symmetry was looked for, except any that an order of spins or orbitals brings, so the crystal may be unstable against one.", "The values with spin–orbit coupling rest on a further run, with no atom moved. All the others leave it out.", "The hull is built from a list of measured and predicted phases of these elements, in the same method. Most of those were relaxed by a learned potential and then loosely by DFT, which in a few left the potential's cell as it was.", "In our tests the cohesive energies of 22 transition metals missed by 0.4 eV per atom on average, and a compound carries its elements' errors in proportion.", "The states at the Fermi level are averaged over about 0.1 eV.", "A label such as Ni1 counts that element's sites, in the structure's order.", "The formation energy is relative to ferromagnetic fcc Ni, grey Sn and diamond Ge.", "Our list of phases has no other structure of this formula, so none was compared.", "r²SCAN puts grey tin, the reference for Sn, about 0.1 eV per atom too far below white tin, the metal (against the real difference in Mehl et al., arXiv:2010.07168). So a metal's formation energy can be about 0.1 eV too high for each Sn atom, as our fit to measured intermetallics also finds, with a wide scatter. That changes its energy above the hull only where elemental Sn is a competing phase."], "structure": {"cell": {"a": 4.195, "b": 5.388, "c": 12.515}, "sites": [["Ni", "4g", 0, 0.2371, 0], ["Ni", "4i", 0, 0, 0.1763], ["Ni", "8l", 0, 0.2501, 0.3538], ["Sn", "4j", 0.5, 0, 0.324], ["Ge", "2b", 0, 0.5, 0.5]], "relaxed_in": "r²SCAN", "before_relaxation": {"source": "a calculated one from the Alexandria database", "space_group": "Immm", "cell": {"a": 4.241, "b": 5.434, "c": 12.69}, "sites": [["Ni", "4g", 0, 0.2407, 0], ["Ni", "4i", 0, 0, 0.1759], ["Ni", "8l", 0, 0.2474, 0.3555], ["Sn", "4j", 0.5, 0, 0.3219], ["Ge", "2b", 0, 0.5, 0.5]]}}, "values": {"formation_energy_eV_per_atom": -0.092, "energy_above_hull_meV_per_atom": 94, "cohesive_energy_eV_per_atom": 4.42, "band_gap_eV": 0.0, "states_at_fermi_level_per_eV_per_atom": 0.56, "unenhanced_sommerfeld_coefficient_mJ_per_K2_per_mol_of_atoms": 1.33, "density_g_per_cm3": 9.15, "volume_Å3_per_atom": 12.86, "magnetic_order": "none", "formation_energy_with_spin_orbit_eV_per_atom": -0.092, "band_gap_with_spin_orbit_eV": 0.0, "states_at_fermi_level_with_spin_orbit_per_eV_per_atom": 0.57, "dimensions_of_bonding": 3, "is_polar": false, "nearest_neighbours_Å": {"Ni–Ge": 2.27, "Ni–Ni": 2.52, "Ni–Sn": 2.52}, "neighbours": {"Ni1": "2 Ge at 2.46 Å, 8 Ni at 2.55 to 2.83 Å and 2 Sn at 2.62 Å", "Ni2": "8 Ni (4 at 2.52, 2 at 2.55 and 2 at 2.60 Å) and 4 Sn (2 at 2.69 and 2 at 2.80 Å)", "Ni3": "1 Ge at 2.27 Å, 3 Sn (2 at 2.52 and 1 at 2.60 Å) and 7 Ni at 2.52 to 2.78 Å", "Sn": "12 Ni at 2.52 to 2.80 Å [anticuboctahedron]", "Ge": "8 Ni (4 at 2.27 and 4 at 2.46 Å) [cube]"}, "shortest_distances_of_other_pairs_Å": {"Sn–Sn": 3.88}, "lowest_mixture_of_other_formulas": [{"formula": "Ni3Sn2", "space_group": "Pnma", "share_of_atoms": 0.455, "formation_energy_eV_per_atom": -0.215, "structure_is_from": "the Materials Project"}, {"formula": "Ni3Ge", "space_group": "Pm-3m", "share_of_atoms": 0.364, "formation_energy_eV_per_atom": -0.244, "structure_is_from": "the Materials Project"}, {"formula": "Ni", "share_of_atoms": 0.182}], "energy_above_that_mixture_meV_per_atom": 94}, "notes_on_the_results": {"notes": ["No lower state came from starting with parallel or opposed spins."]}, "run_times": {"relaxation_and_ground_state": ["The learned potential PET-OMat, first guess at the structure, which DFT may not use (11 atoms): 6 s on 4 vCPUs (AMD EPYC).", "r²SCAN single point, 8 runs (11 atoms): from 18 s (72 k-points, spin-polarised) to 43 s (240 k-points, spin-polarised, light settings) on 4 vCPUs (Intel Xeon), summing to 4.0 min.", "r²SCAN single point, 4 runs (spin-polarised, light settings): from 17 s (11 atoms, 240 k-points) to 33 s (22 atoms, 144 k-points) on 16 vCPUs (Intel Xeon), summing to 1.7 min.", "r²SCAN relaxation (11 atoms, 243 k-points, 6 steps): 11 s on 16 vCPUs (Intel Xeon).", "r²SCAN single point with band energies (11 atoms, 320 k-points, bands at 249 k-points): 11 s on 16 vCPUs (Intel Xeon).", "r²SCAN single point with density of states (11 atoms, 144 k-points, 1,152-point k-mesh for the density of states): 16 s on 16 vCPUs (Intel Xeon).", "r²SCAN+SOC single point with density of states (11 atoms, 144 k-points, 1,152-point k-mesh for the density of states): 42 s on 16 vCPUs (Intel Xeon).", "Together these used 65 vCPU-minutes."]}}